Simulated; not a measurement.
{"formula": "Y2SeS2", "space_group": "Immm", "property": "phonon spectrum", "method": {"name": "harmonic phonons by finite displacements in r²SCAN+rVV10", "program": "The DFT code for the forces and phonopy 4.13 for the interpolation, with our own scripts for the force constants and sums", "known_error": "In our tests of r²SCAN on insulators without moments, the highest optical frequency at Γ, without any longitudinal shift, was typically 1.3% from the measured one (91 crystals) and the entropy at 298 K 1.2% (62), with nine in ten within about 6 and 4%, but one soft polar mode was 30% too low."}, "notes": ["The force constants are from frozen waves at 12 distinct wavevectors, on a superlattice that is at least 13 Å across.", "The LO–TO splitting is from Born charges and ε∞ found by perturbation theory with r²SCAN.", "The optical frequencies at Γ are without the shift of the longitudinal modes.", "The sums over the modes are given whether or not the crystal survives to each temperature, and leave out anharmonicity and thermal expansion.", "An instability between the calculated wavevectors could be missed, as could a weak one to a uniform strain.", "The Debye temperature is that of a Debye spectrum with the same mean frequency, and can lie far from the usual one, which rests on the sound waves.", "The dispersion's lines are in the reciprocal axes of the conventional cell, and run from Γ up to the wave that doubles the primitive cell. A point with * is interpolated, which is least sure for the lowest branches, and can make a real mode imaginary. At ζ = 0 the longitudinal modes have their shift for that direction.", "Wavevectors q are in the reciprocal axes of the conventional cell.", "The remaining notes are on the crystal's structure and ground state.", "The gap in r²SCAN+rVV10 is typically 20 to 30% too narrow, by our tests."], "values": {"has_imaginary_modes": false, "highest_frequency_cm-1": 372, "optical_frequencies_at_gamma_cm-1": [63, 114, 116, 160, 171, 190, 208, 232, 245, 247, 258, 313], "highest_longitudinal_frequency_at_gamma_cm-1": 372, "frequencies_at_zone_boundary_cm-1": {"q = (0, 0, 1)": [32, 54, 78, 79, 94, 117, 123, 163, 210, 218, 231, 248, 258, 300, 313], "q = (0, 1/2, 1/2)": [40, 64, 68, 103, 135, 161, 162, 179, 201, 221, 222, 240, 259, 325, 339], "q = (1/2, 1/2, 0)": [47, 110, 115, 117, 148, 166, 184, 185, 194, 226, 226, 233, 244, 320, 321], "q = (1/2, 0, 1/2)": [49, 90, 94, 95, 109, 139, 170, 173, 184, 237, 238, 251, 255, 286, 286]}, "dispersion_cm-1": {"(ζ, 0, 0)": {"ζ = 0": [0, 0, 0, 63, 114, 116, 171, 172, 190, 232, 245, 247, 258, 305, 313], "ζ = 1/4*": [48, 71, 73, 102, 108, 132, 146, 180, 181, 233, 239, 244, 274, 295, 302], "ζ = 1/2": [49, 90, 94, 100, 103, 140, 170, 173, 185, 235, 240, 250, 257, 286, 286], "ζ = 3/4*": [51, 71, 71, 84, 114, 130, 157, 188, 190, 230, 244, 246, 257, 275, 303], "ζ = 1": [32, 54, 78, 79, 94, 117, 123, 163, 210, 218, 231, 248, 258, 300, 313]}, "(0, ζ, 0)": {"ζ = 0": [0, 0, 0, 68, 114, 116, 160, 171, 190, 208, 232, 245, 247, 313, 372], "ζ = 1/4*": [21, 43, 52, 107, 110, 150, 161, 168, 195, 211, 230, 238, 251, 321, 362], "ζ = 1/2": [51, 59, 64, 103, 137, 161, 161, 179, 201, 221, 222, 239, 260, 325, 339], "ζ = 3/4*": [52, 74, 74, 91, 114, 122, 157, 162, 202, 212, 230, 235, 268, 311, 334], "ζ = 1": [32, 54, 78, 79, 94, 117, 123, 163, 210, 218, 231, 248, 258, 300, 313]}, "(0, 0, ζ)": {"ζ = 0": [0, 0, 0, 63, 114, 116, 160, 171, 208, 219, 232, 245, 258, 301, 313], "ζ = 1/4*": [11, 22, 28, 62, 112, 116, 161, 166, 208, 219, 232, 245, 258, 301, 313], "ζ = 1/2": [21, 42, 55, 59, 104, 116, 153, 162, 209, 220, 232, 246, 258, 300, 313], "ζ = 3/4*": [28, 56, 62, 80, 93, 117, 136, 163, 210, 219, 231, 248, 258, 300, 313], "ζ = 1": [32, 54, 78, 79, 94, 117, 123, 163, 210, 218, 231, 248, 258, 300, 313]}}, "density_of_states": {"bin_width_cm-1": 20, "percent_of_modes": [0, 1, 8, 5, 7, 10, 4, 6, 11, 9, 2, 16, 8, 1, 2, 5, 5, 1, 0]}, "mean_frequency_cm-1": 180, "mean_frequency_by_element_cm-1": {"Y": 149, "Se": 124, "S": 238}, "debye_temperature_of_the_mean_frequency_K": 345, "widest_gap_cm-1": 0, "zero_point_energy_meV_per_atom": 33.4, "vibrational_free_energy_meV_per_atom": {"50 K": 33, "100 K": 29, "200 K": 11, "298 K": -18, "600 K": -150, "1000 K": -383}, "vibrational_entropy_J_per_K_mol_atoms": {"50 K": 3.6, "100 K": 11.0, "200 K": 23.8, "298 K": 32.7, "600 K": 49.5, "1000 K": 62.0}, "isochoric_heat_capacity_J_per_K_mol_atoms": {"50 K": 6.7, "100 K": 14.8, "200 K": 21.3, "298 K": 23.2, "600 K": 24.5, "1000 K": 24.8}, "isochoric_specific_heat_at_298_K_J_per_g_K": 0.361, "mean_on_site_force_constant_N_per_m": {"Y": 138, "Se": 91, "S": 116}, "rms_displacement_along_one_axis_at_298_K_Å": {"Y": 0.088, "Se": 0.131, "S": 0.092}, "rms_displacement_along_one_axis_at_0_K_Å": {"Y": 0.04, "Se": 0.05, "S": 0.051}, "rms_displacement_by_axis_at_298_K_Å": {"Y": {"a": 0.081, "b": 0.085, "c": 0.097}, "Se": {"a": 0.08, "b": 0.193, "c": 0.09}, "S": {"a": 0.091, "b": 0.078, "c": 0.105}}}, "structure": {"cell": {"a": 4.02, "b": 5.37, "c": 12.638}, "sites": [["Y", "4i", 0, 0, 0.1608], ["Se", "2b", 0, 0.5, 0.5], ["S", "4j", 0.5, 0, 0.306]], "relaxed_in": "r²SCAN+rVV10", "starting_structure": "a calculated one, made by putting other elements into a structure from the Materials Project or the Crystallography Open Database and relaxing it with the learned potential PET-OMat"}, "ground_state": {"method": "r²SCAN+rVV10", "program": "dft", "energy_above_hull_meV_per_atom": 14, "magnetic_order": "none"}, "notes_on_the_results": {"notes": ["The zone's boundary is listed only where a wave doubles the cell. The softest mode there has 76% of its kinetic energy on Y and 24% on S, and moves the atoms mostly along b.", "The spectrum has no gap wider than 6 cm⁻¹."]}, "run_times": {"this_property": ["r²SCAN+rVV10 single point, 7 runs (5 atoms, 256 k-points): 12 to 20 s each on 4 vCPUs (AMD EPYC), summing to 2.1 min.", "r²SCAN+rVV10 single point, 47 runs: from 12 s (10 atoms, 128 k-points) to 32 s (20 atoms, 64 k-points) on 16 vCPUs, summing to 16 min.", "r²SCAN DFPT permittivity and Born charges with their ground state (5 atoms, 135 k-points, further k-points of its own for the field's response): 33 s on 4 vCPUs (AMD EPYC).", "phonopy, phonon spectrum and thermal properties from given force constants (5 atoms): 2 s on 4 vCPUs (AMD EPYC).", "phonopy, phonon density of states from given force constants (5 atoms): 2 s on 4 vCPUs (AMD EPYC).", "phonopy, phonon dispersion from given force constants (5 atoms): 1 s on 4 vCPUs (AMD EPYC).", "Together these used 4.5 vCPU-hours."]}}